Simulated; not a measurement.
{"formula": "HfNiPtGa", "space_group": "F-43m", "property": "orbital make-up of the electronic states", "method": {"name": "r²SCAN, with Löwdin's projections of the states", "program": "our DFT code", "known_error": "In our tests on 61 crystals, our DFT code and VASP agreed within 0.05 eV on a centre and 1 point on a share nine times in ten, but another choice of orbitals often changes a share by 10 to 60% of itself, and typically moves a centre by 0.1 eV, or by 0.3 for an early metal's d and 0.7 for a metal's p."}, "notes": ["Our DFT code projects the states on free atoms' orbitals, made orthogonal by Löwdin's method, and our own script averages over energy, so counts and shares are approximate.", "A shell's centre is the mean energy of the middle 80% of its filled states, over all its element's atoms, and its marks are the means around their 10% and 90% points. Its count includes its share of the bonds, so a formally empty shell has one too.", "Energies are from the Fermi level, and states are counted down to −12 eV, or −17 for Hf 5d, Ga 4s and Ga 4p. A shell may have gaps between its marks, so its centre is a mean and needn't be a level. Weight in a distant band can pull a mark far out, and the centre too.", "Densities of states are of both spins, and are converged to about 5%, except beside narrow peaks and in dips. Those at the Fermi level are averaged over about 0.1 eV, so beside a steep edge they take in its tail.", "The rest of the states lies in shells that aren't named, such as most elements' outer s, or in no orbital, as between the atoms. Most metals' empty p shells aren't projected on, so their neighbours' counts and shares take in part of that weight.", "These states are calculated without spin–orbit coupling, which would split Hf 5d and Pt 5d."], "structure": {"cell": {"a": 6.247}, "sites": [["Hf", "4a", 0, 0, 0], ["Ni", "4c", 0.25, 0.25, 0.25], ["Pt", "4d", 0.75, 0.75, 0.75], ["Ga", "4b", 0.5, 0.5, 0.5]], "relaxed_in": "r²SCAN", "starting_structure": "a calculated one from the Open Quantum Materials Database"}, "values": {"filled_shells": {"Hf 5d": {"electrons_per_atom": 3.1, "centre_eV": -3.53, "lower_mark_eV": -6.8, "upper_mark_eV": -0.8}, "Ni 3d": {"electrons_per_atom": 8.9, "centre_eV": -1.87, "lower_mark_eV": -3.2, "upper_mark_eV": -0.7}, "Pt 5d": {"electrons_per_atom": 8.8, "centre_eV": -4.46, "lower_mark_eV": -5.8, "upper_mark_eV": -2.3}, "Ga 4s": {"electrons_per_atom": 1.2, "centre_eV": -7.68, "lower_mark_eV": -9.6, "upper_mark_eV": -2.6}, "Ga 4p": {"electrons_per_atom": 2.6, "centre_eV": -4.0, "lower_mark_eV": -6.8, "upper_mark_eV": -0.9}}, "states_at_the_fermi_level_per_eV_per_atom": 0.57, "mean_states_per_eV_per_atom_in_ranges_from_the_fermi_level": {"−1.5 to 0 eV": 0.55, "−0.3 to 0 eV": 0.55, "0 to 0.3 eV": 0.61, "0 to 1.5 eV": 0.34}, "shares_at_the_fermi_level_percent": {"Ni 3d": 34, "Hf 5d": 28, "Ga 4p": 15, "Pt 5d": 14, "Ga 4s": 2, "the rest": 8}, "states_at_the_fermi_level_per_eV_per_atom_of_its_element": {"Hf 5d": 0.64, "Ni 3d": 0.79, "Pt 5d": 0.31, "Ga 4s": 0.037, "Ga 4p": 0.33}}, "ground_state": {"method": "r²SCAN", "program": "our DFT code", "energy_above_hull_meV_per_atom": 114, "magnetic_order": "none"}, "notes_on_the_results": {"notes": ["Within 1.5 eV of the Fermi level the density of states, per eV and atom and averaged over about 0.1 eV, is highest (1.28) at −0.80 eV. It stays above half of that from −0.93 to −0.48 eV. Within 1.5 eV of the Fermi level it is lowest (0.089) at −1.20 eV."]}, "run_times": {"this_property": ["Our DFT code, r²SCAN single point with density of states (4 atoms, 10×10×10 k-mesh, 18×18×18 k-mesh for the density of states): 22 s on 4 vCPUs (Intel Xeon)."]}}